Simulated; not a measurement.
{"formula": "RbBiCu2F8", "space_group": "I422", "property": "Bader charges", "method": {"name": "r²SCAN+U (U = 3 eV on Cu), with Bader's analysis of the density", "program": "our DFT code", "known_error": "In our tests on over 100 crystals, our DFT code's and VASP's mean charges of an element differed by 0.01 e in the median, and by about 0.3 e at most, in perchlorates, where our DFT code's match a calculation with all the electrons."}, "notes": ["A Bader charge is not an oxidation state: in a salt it's usually smaller, and in an alloy it also counts how the atoms share the space.", "Our own script averages the atoms' charges, and gives any maximum of the density on a bond between two like atoms of a non-metal or metalloid to those atoms.", "The values leave out spin–orbit coupling.", "The remaining notes are on the crystal's structure and ground state.", "In our tests on five chlorides and bromides, the gap in r²SCAN with a U was up to 1.5 eV too narrow. We have tested no fluoride, whose gap may be several eV too narrow.", "With spin–orbit coupling a gap in r²SCAN+U is usually too narrow, so it needn't be nearer the real one than the gap without.", "r²SCAN+U can choose the wrong magnetic order, or give one to a crystal that really has none.", "Where Cu is beyond divalent, the gap and the moments can be false: r²SCAN with a U gave both to LaCuO₃, whose films are paramagnetic metals (Wang et al., arXiv:2504.07369, 2025)."], "structure": {"cell": {"a": 5.863, "c": 10.441}, "sites": [["Rb", "2a", 0, 0, 0], ["Bi", "2b", 0, 0, 0.5], ["Cu", "4d", 0, 0.5, 0.25], ["F", "16k", 0.1346, 0.3069, 0.626]], "relaxed_in": "r²SCAN+U (U = 3 eV on Cu)", "starting_structure": "a calculated one, made by putting other elements into a structure from the Materials Project or the Crystallography Open Database and relaxing it with the learned potential PET-OMat"}, "values": {"mean_charges_e": {"Rb": 0.91, "Bi": 2.32, "Cu": 1.4, "F": -0.76}, "mean_basin_volumes_Å3": {"Rb": 23.2, "Bi": 15.9, "Cu": 11.5, "F": 14.5}}, "ground_state": {"method": "r²SCAN+U", "program": "our DFT code", "energy_above_hull_meV_per_atom": 33, "magnetic_order": "antiferromagnetic"}, "run_times": {"this_property": ["Our DFT code, r²SCAN+U single point with Bader charges (24 atoms, 128 k-points, spin-polarised): 60 s on 16 vCPUs (Intel Xeon)."]}}